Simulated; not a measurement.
{"formula": "Zn2GeO4", "space_group": "Fd-3m", "property": "electric field gradients and quadrupole couplings", "method": {"name": "r²SCAN", "program": "dft", "known_error": "In our tests on 74 crystals, 83 quadrupole couplings of various elements lay typically 10% from the measured ones, and within 25% four times in five, though small ones can be far off."}, "notes": ["The gradients are for atoms at rest. Vzz is the tensor's principal value of largest size. A coupling is the size of eQVzz/h, for the isotope's tabulated quadrupole moment Q (Stone, IAEA, INDC(NDS)-0833, 2021).", "The remaining notes are on the crystal's structure and ground state.", "The gap of an oxide of Zn, Cd, In or tetravalent Sn in r²SCAN is often half the real one."], "caution": "The crystal's structure or ground state is in some doubt; see the notes after the results.", "values": {"sites": {"Zn": {"Vzz_1e21_V_per_m2": 3.26, "asymmetry": 0.0, "Vzz_axis": "along ⟨111⟩", "isotope": "67Zn", "quadrupole_coupling_size_MHz": 9.6, "highest_NQR_line_MHz": 2.88}, "Ge": {"Vzz_1e21_V_per_m2": 0.0}, "O": {"Vzz_1e21_V_per_m2": 11.0, "asymmetry": 0.0, "isotope": "17O", "quadrupole_coupling_size_MHz": 6.82, "highest_NQR_line_MHz": 2.05}}}, "structure": {"origin_choice": 2, "cell": {"a": 8.329}, "sites": [["Zn", "16c", 0, 0, 0], ["Ge", "8b", 0.375, 0.375, 0.375], ["O", "32e", 0.2514, 0.2514, 0.2514]], "relaxed_in": "r²SCAN", "starting_structure": "a calculated one from the Open Quantum Materials Database"}, "ground_state": {"method": "r²SCAN", "program": "dft", "energy_above_hull_meV_per_atom": 44, "magnetic_order": "none"}, "notes_on_the_results": {"notes": ["Among the atoms of Zn, Vzz lies along 4 different directions.", "The remaining notes are on the crystal's structure and ground state.", "The crystal lies 44 meV per atom above another structure of this formula, one from Alexandria in space group P4_122.", "Another structure of this formula, a measured one (COD 9014631) in space group R-3, lies 36 meV per atom below the crystal."]}, "run_times": {"this_property": ["r²SCAN single point with electric field gradients (14 atoms, 7×7×7 k-mesh): 7 s on 4 vCPUs (AMD EPYC)."]}}